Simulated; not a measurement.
{"formula": "K3CaCr2Cl9", "space_group": "P-3m1", "property": "relaxed structure and formation energy", "method": {"name": "r²SCAN+U+rVV10 (U = 1 eV on Cr)", "program": "dft", "known_error": "On oxides and halides with a U in our tests, it missed measured formation enthalpies by 0.03 eV per atom and volumes by 2% on average. Its competing phases and elements may have used any of our builds. Put on one zero, their energies agreed within 0.13 meV per atom in nine of ten, but about one magnetic run in fifty ended in another state."}, "notes": ["A learned potential took the relaxation's first steps, and DFT finished it. No distortion of lower symmetry was looked for, except any that an order of spins or orbitals brings, so the crystal may be unstable against one.", "The hull is built from a list of measured and predicted phases of these elements, in the same method. Most of those were relaxed by a learned potential and then loosely by DFT, which in a few left the potential's cell as it was.", "The energies of the metals with a U, and of O₂, F₂ and Cl₂, each have a shift that is fitted to measured formation enthalpies.", "A label such as K1 counts that element's sites, in the structure's order.", "The formation energy is relative to bcc K, fcc Ca, Cr's fitted energy and Cl₂'s fitted energy.", "Our list of phases has no other structure of this formula, so none was compared.", "r²SCAN+U+rVV10 can choose the wrong magnetic order, or give one to a crystal that really has none."], "caution": "Some of these results are doubtful; see the notes after them.", "values": {"formation_energy_eV_per_atom": -1.958, "energy_above_hull_meV_per_atom": 62, "band_gap_eV": 0.0, "states_at_fermi_level_per_eV_per_atom": 0.06, "unenhanced_sommerfeld_coefficient_mJ_per_K2_per_mol_of_atoms": 0.13, "density_g_per_cm3": 2.5, "volume_Å3_per_atom": 25.71, "magnetic_order": "ferromagnetic", "kind_of_order_is_decided_in_this_method": false, "net_moment_μB_per_formula_unit": 8.0, "dimensions_of_bonding": 3, "is_polar": false, "nearest_neighbours_Å": {"Cr–Cl": 2.46, "Ca–Cl": 2.64, "K–Cl": 3.49}, "neighbours": {"K1": "12 Cl (6 at 3.53 and 6 at 3.56 Å) [KCl₁₂ cuboctahedron]", "K2": "12 Cl (3 at 3.49, 6 at 3.56 and 3 at 3.72 Å) [KCl₁₂ cuboctahedron]", "Ca": "6 Cl at 2.64 Å [CaCl₆ octahedron]", "Cr": "6 Cl (3 at 2.46 and 3 at 2.47 Å) [CrCl₆ octahedron]", "Cl1": "2 Cr at 2.47 Å (180° apart) and 4 K (2 at 3.49 and 2 at 3.56 Å)", "Cl2": "1 Cr at 2.46 Å, 1 Ca at 2.64 Å and 4 K (1 at 3.53, 2 at 3.56 and 1 at 3.72 Å)"}, "lowest_mixture_of_other_formulas": [{"formula": "KCrCl3", "space_group": "P2_1/c", "share_of_atoms": 0.667, "formation_energy_eV_per_atom": -1.746, "structure_is_from": "our own calculations"}, {"formula": "KCaCl3", "space_group": "Cmcm", "share_of_atoms": 0.333, "formation_energy_eV_per_atom": -2.567, "structure_is_by_analogy": true}], "energy_above_that_mixture_meV_per_atom": 62}, "structure": {"cell": {"a": 7.119, "c": 8.787}, "sites": [["K", "1a", 0, 0, 0], ["K", "2d", "1/3", "2/3", 0.3211], ["Ca", "1b", 0, 0, 0.5], ["Cr", "2d", "1/3", "2/3", 0.8438], ["Cl", "3e", 0.5, 0, 0], ["Cl", "6i", 0.1719, 0.8281, 0.6793]], "relaxed_in": "r²SCAN+U+rVV10 (U = 1 eV on Cr)", "before_relaxation": {"source": "a calculated one from the Alexandria database", "space_group": "P-3m1", "cell": {"a": 7.206, "c": 8.913}, "sites": [["K", "1a", 0, 0, 0], ["K", "2d", "1/3", "2/3", 0.315], ["Ca", "1b", 0, 0, 0.5], ["Cr", "2d", "1/3", "2/3", 0.8433], ["Cl", "3e", 0.5, 0, 0], ["Cl", "6i", 0.1723, 0.8277, 0.6805]]}}, "notes_on_the_results": {"notes": ["The states at the Fermi level are averaged over about 0.1 eV. Its bands overlap so little that this average may be what gives it most of them, so they and the Sommerfeld coefficient are only rough.", "Through its 6 Cl, Ca shares corners with 6 Cr. Through its 6 Cl, Cr shares corners with 3 Ca and 3 Cr (Cr–Cl–Cr 180°). That count leaves out K.", "The magnetic order is undecided, since the lowest states are too close to rank with confidence.", "The Cr ions lie on a symmetry axis and, by a rough count from the net moment, may have their d level partly filled, and no run started from a Jahn–Teller distortion that alternates from ion to ion. So r²SCAN+U+rVV10 could have missed a gap that needs such a distortion, or an order of the orbitals or charges.", "Occupations of the d shells' natural orbitals, out of 1 for each spin, with U = 1 eV on Cr: Cr, majority 0.99 × 3, 0.64 × 2 and minority 0.12 × 2, 0.04 × 3.", "The electrons with a U may settle in several states, and this is the lowest that a search found in this cell.", "It has no gap, as the valence and conduction bands overlap, by at least 0.03 eV.", "The crystal comes out as a metal with its U, which suits insulators: a U favours moments, and an order of charges or orbitals that would open a gap can be missed."]}, "run_times": {"relaxation_and_ground_state": ["The learned potential PET-OMat, first guess at the structure, which DFT may not use (15 atoms): 8 s on 4 vCPUs (Intel Xeon).", "r²SCAN+U+rVV10 single point, 13 runs (15 atoms, spin-polarised): from 12 s to 82 s (both of those: 36 k-points) on 4 vCPUs (Intel Xeon), summing to 8.7 min.", "r²SCAN+U+rVV10 single point, 6 runs (spin-polarised, light settings): from 17 s (30 atoms, 32 k-points) to 40 s (60 atoms, 16 k-points) on 16 vCPUs (Intel Xeon), summing to 2.9 min.", "r²SCAN+U+rVV10 search for the lowest filling of the orbitals, 2 runs (15 atoms, 9 k-points, spin-polarised, light settings): 35 s to 4.4 min each on 4 vCPUs (Intel Xeon).", "r²SCAN+U+rVV10 relaxation, 3 runs (spin-polarised): from 28 s (15 atoms, 135 k-points, 5 steps) to 37 s (15 atoms, 288 k-points, 2 steps) on 16 vCPUs (Intel Xeon), summing to 96 s.", "r²SCAN+U+rVV10 single point (15 atoms, 4×4×4 k-mesh, spin-polarised, light settings): 89 s on 4 vCPUs (Intel Xeon).", "r²SCAN+U+rVV10 single point (30 atoms, 32 k-points, spin-polarised, light settings): 65 s on 16 vCPUs (Intel Xeon).", "r²SCAN+U+rVV10 single point with band energies, 4 runs (15 atoms, 288 k-points, spin-polarised): from 21 s (bands at 7 k-points) to 61 s (bands at 11 k-points) on 16 vCPUs (Intel Xeon), summing to 2.4 min.", "Together these used 3.2 vCPU-hours."]}}